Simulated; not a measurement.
{"formula": "MgTa2O6", "space_group": "P4_2/mnm", "property": "point defect", "of": {"defect": "F on O's site", "site": ["O", "8j", 0.2977, 0.2977, 0.3244]}, "method": {"name": "HSE06 supercell at one k-point, with the atoms held where r²SCAN left them after a search in PBEsol, and corrected for its size", "program": "VASP 6.6.1, with our DFT code for the band gap and the permittivities, and pydefect 0.10.1 for the correction", "known_error": "Twenty donors' levels were 0.13 eV from measured ones on average, but the eight deeper than 0.1 eV were 0.3 off and the worst 1.2."}, "notes": ["Charges from +1 to −1 were calculated, in a supercell of 90 atoms whose images lie 10.3 Å apart. There, at one mean-value k-point, away from Γ, VASP relaxed nine defect structures with PBEsol, and then, with r²SCAN, the best at each charge that the defect held. A relaxation stops, often at its first step in the second functional, once it is predicted to gain under 4 meV more in the first or 8 meV in the second, and that gain is counted. One that runs out of steps may have up to 50 meV left. The size correction (after Kumagai and Oba) uses a static permittivity of 31 to 32 by axis. Of two sites it is on the one that is lowest at a charge of +1, by 0.05 eV in PBEsol. Its other charges were started only there, and on another site its levels may differ.", "Only the nearest neighbours are listed, so longer bonds may be left out.", "In such a compound of Ta, HSE06's gap may be too wide as well as too narrow, and the levels' depths err with it.", "The remaining notes are on the crystal's structure and ground state.", "A real form can lie above another if it is made at high pressure or temperature. DFT can also misrank two forms, as r²SCAN puts rutile above anatase, and hcp Co above bcc.", "In a wide-gap oxide of Ti, V, Nb, Ta, Mo or W, the gap in r²SCAN is typically 0 to 15% below the measured edge of absorption, by our tests."], "caution": "Some of these results are doubtful; see the notes after them.", "structure": {"cell": {"a": 4.724, "c": 9.191}, "sites": [["Mg", "2a", 0, 0, 0], ["Ta", "4e", 0, 0, 0.3322], ["O", "4f", 0.3106, 0.3106, 0], ["O", "8j", 0.2977, 0.2977, 0.3244]], "relaxed_in": "r²SCAN", "starting_structure": "a measured one from the Crystallography Open Database"}, "values": {"host_band_gap_eV": 4.4, "stable_charges": null, "transition_levels": [{"charges": "+1/0", "above_valence_band_eV": null, "below_conduction_band_eV": null}]}, "ground_state": {"method": "r²SCAN", "program": "our DFT code", "energy_above_hull_meV_per_atom": 6, "magnetic_order": "none"}, "notes_on_the_results": {"notes": ["VASP then ran HSE06 on two of the defect's structures and on the perfect cell, with the atoms held. Those are the states that were stable in r²SCAN or might become so, and the hybrid hasn't tested any other charge. The valence-band top is the perfect cell's highest level, moved by r²SCAN's step from its k-point to the true top, and the gap of 4.4 eV is HSE06's by our DFT code. These values leave out spin–orbit coupling, which hardly changes the ground state's gap.", "The study in r²SCAN has these doubts. An electron traps itself beside it by 0.40 eV, and in the perfect crystal by 0.30 eV, so the defect hardly binds it, and the energy and levels at a charge of 0 aren't counted. The hybrid ran only on its structures, so a level beside a charge of 0 isn't settled here either.", "As the Fermi level rises through the gap, the defect's charge seems to go from +1 to 0. (+1/0) isn't settled: at a charge of 0, the study in r²SCAN, with self-interaction taken out, traps its electron, and the hybrid binds it less than that study does, and by under 0.6 eV if at all, on a structure from that study. It isn't known whether the defect can turn negative.", "Counting from the valence-band top, the study from r²SCAN's energies, in the same gap, has (+1/0) at 4.01 eV. That study's energy at a charge of 0 isn't plain r²SCAN's, whose self-interaction tends to spread a carrier. The trapped electron's energy is taken from its orbital, as calculated in the same structure without that carrier. Not all of that study's levels are settled.", "At a charge of +1, it has 1 Mg at 2.10 Å and 2 Ta at 2.19 Å, where O had 2 Ta at 1.98 Å and 1 Mg at 2.11 Å.", "With self-interaction taken out, the study in r²SCAN traps an electron 0.40 eV from the conduction-band bottom, at a charge of 0. Methods can differ by half an eV or more on such a carrier, even on one structure.", "At a charge of −1 the extra electrons spread widely from each of the search's usual starting structures that settled in PBEsol, whose conduction band lies too low. So four distorted starting structures were relaxed again at a k-point where that band lies 0.22 eV higher. None gave a settled structure with those electrons localised in the gap. A DX centre isn't ruled out.", "These further numbers aren't settled. A state at a charge of 0 isn't counted, since a carrier is bound less than in r²SCAN with its self-interaction taken out. If it is counted, then by HSE06's own states, at +1 and 0, (+1/0) lies 0.03 eV below the conduction-band bottom.", "No starting structure put a second electron into the first one's distortion, so a state with two may lie lower than any here, which would deepen its level or add one.", "The remaining notes are on the crystal's structure and ground state.", "The crystal lies 6 meV per atom above another structure of this formula, one built by analogy with a form of CdTa₂O₆, in space group Pbcn."]}, "run_times": {"this_property": ["Our DFT code, r²SCAN single point (18 atoms, 75 k-points): 5 s on 4 vCPUs (Intel Xeon 6975P-C).", "Our DFT code, HSE06 single point with band energies (18 atoms, 32 k-points, bands at 1 k-point): 23 s on 16 vCPUs (AMD EPYC).", "Our DFT code, r²SCAN single point with band energies (18 atoms, 108 k-points, bands at 4 k-points): 11 s on 4 vCPUs (AMD EPYC).", "Our DFT code, r²SCAN DFPT Γ-point phonons, permittivity and Born charges with their ground state (18 atoms, 75 k-points, further k-points of its own for the field's response): 22 s on 16 vCPUs (AMD EPYC).", "pydefect, finite-size charge corrections, 12 runs: 2 to 3 s each on 4 vCPUs, summing to 29 s.", "Its runs, timed or not, include those on the perfect crystal, and the semilocal search for the defect's structures."]}}